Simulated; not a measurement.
{"formula": "TaV6W5", "space_group": "Immm", "property": "optical response and colour of a metal", "method": {"name": "r²SCAN", "program": "dft", "known_error": "In our tests on 21 metals, its reflectance near 633 nm missed the measured one by 4 percentage points in the median, but by 19 to 28 in copper, TiN and AuAl₂, and in an earlier test by 38 in VN."}, "notes": ["The spectrum is that of independent particles, without local fields or spin–orbit coupling. The free electrons' damping isn't calculated, but taken as 0.1 eV. The transitions between bands are smeared by 0.1 eV, and their lifetimes, which would smooth peaks and dips, are left out.", "A reflectance is a flat surface's at normal incidence, and the colour is that of its mirror reflection in daylight. They and ε are means over polarisations. The film is free-standing and has that mean ε, and the sunlight is AM1.5G. The sphere is far smaller than the wavelength, and a value for a range is a mean over photon energy.", "The lowest plasmon is taken as the first energy at which ε₁ rises through zero with an ε₂ under 2, or under 5 if that zero is sharp. The strongest peak of energy loss can lie far higher. Over 8 eV ε₁ often grazes zero, so the plasmon can be many eV wide, and another zero could have counted. Its energy hasn't been tested against measurement."], "values": {"unscreened_plasma_energy_of_free_electrons_eV": 6.73, "least_unscreened_plasma_energy_over_polarisations_eV": 6.33, "polarisation_of_plasmon_and_onset": "along b", "lowest_plasmon_eV": 16.35, "interband_onset_eV": null, "reflectance_percent": {"450 nm": 55, "550 nm": 55, "633 nm": 54, "650 nm": 54}, "permittivity_at_633_nm": {"ε1": 3.2, "ε2": 24}, "interband_ε2": {"0.5 eV": 42, "0.75 eV": 20, "1 eV": 20, "1.25 eV": 21, "1.5 eV": 22, "2 eV": 24, "3 eV": 21, "5 eV": 24}, "colour_CIELAB": {"L*": 79, "a*": 0, "b*": 0, "C*": 0}, "sunlight_absorbed_by_an_opaque_piece_percent": 36, "daylight_through_a_10_nm_film_percent": 18, "width_of_hyperbolic_range_eV": 0.0, "absorption_of_a_small_sphere_in_water_um2_per_um3": {"400 to 700 nm": 11, "700 to 1350 nm": 5.2}, "mean_interband_ε2_from_800_to_2500_nm": 22}, "structure": {"cell": {"a": 4.351, "b": 6.161, "c": 13.078}, "sites": [["Ta", "2a", 0, 0, 0], ["V", "4h", 0, 0.2448, 0.5], ["V", "8l", 0, 0.2525, 0.1687], ["W", "2d", 0.5, 0, 0.5], ["W", "4i", 0, 0, 0.3328], ["W", "4j", 0.5, 0, 0.1656]], "relaxed_in": "r²SCAN", "starting_structure": "a calculated one from the Alexandria database"}, "ground_state": {"method": "r²SCAN", "program": "dft", "energy_above_hull_meV_per_atom": 54, "magnetic_order": "none"}, "notes_on_the_results": {"notes": ["The free electrons' plasma energy is 6.73 eV (6.5 along a, 7.3 along b and 6.3 along c). The plasmon is given for light polarised along b, where the crystal conducts best. That polarisation's ε₁ first rises through zero at 1.76 eV, but with an ε₂ of 22 that is too damped to count as a plasmon. The lowest zero that is sharp, or has little loss, is the plasmon at 16.35 eV.", "Up to 8 eV, the mean ε₂ of the transitions between bands has local peaks of 24 at 2.2 eV and 24 at 5.0 eV. For light polarised along b, the ε₂ of the transitions between bands is already over 1 at 0.3 eV, the lowest energy that is looked at, so no onset is given. A clear window, in which it stays under 1 just above the plasmon, is looked for only where the plasmon lies under 5 eV.", "Between 0.5 and 5 eV, a small sphere of it in water absorbs with its most prominent peak at 4.52 eV, where its cross-section for each volume is 31 μm² per μm³ and ε is −1.8 + 15i for the polarisation that absorbs most. The sphere's plasmon needs ε₁ near −3.5 and a small ε₂.", "From 3.52 eV to 3.59 eV, ε₁ is negative for one polarisation and positive for another. But to count as hyperbolic it has to be larger in size than ε₂ in both, and no such range is 0.05 eV wide. Within that stretch it comes nearest at 3.56 eV, where ε is −0.26 + 22i along a, 0.32 + 22i along b and 0.01 + 22i along c."]}, "run_times": {"this_property": ["r²SCAN single point with independent-particle optics (12 atoms, 320 k-points, 160-point k-mesh for the optics, 198 bands, k·p interpolation between the k-points): 2.2 min on 4 vCPUs (AMD EPYC)."]}}